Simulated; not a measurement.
{"formula": "MgCoAs2O7", "space_group": "P2_1/c", "property": "orbital make-up of the electronic states", "method": {"name": "r²SCAN+U (U = 2.3 eV on Co), with Löwdin's projections of the states", "program": "our DFT code", "known_error": "In our tests on eleven compounds of Cr to Ni, VASP's U, which acts on other orbitals than our DFT code's, gave the d states 1 to 9 points more of the valence edge, in one made the lowest empty state another band's, and moved the d states' centre up by up to 0.4 eV and the anion's p down by up to 0.6 in the five where those were compared, while another choice of orbitals often changes a share by 10 to 60% of itself."}, "notes": ["Our DFT code projects the states on free atoms' orbitals, made orthogonal by Löwdin's method, and our own script averages over energy, so counts and shares are approximate.", "A shell's centre is the mean energy of the middle 80% of its filled states, over all its element's atoms, and its marks are the means around their 10% and 90% points. Its count includes its share of the bonds, so a formally empty shell has one too.", "What a shell has below the lowest energy that is counted, as in the 2s bands of N, O and F, is left out, so its count can be short.", "Energies are from the valence-band top, and states are counted down to −12 eV, or −17 for As 4s. A shell may have gaps between its marks, so its centre is a mean and needn't be a level. Weight in a distant band can pull a mark far out, and the centre too.", "The U lowers the filled states of the shell that it acts on and raises the empty ones, so these figures depend on its size.", "The shares of the highest filled and the lowest empty state are means over any states that are degenerate with them. Those within 0.3 eV can differ, since a flatter band nearby can outweigh that state.", "The remaining notes are on the crystal's structure and ground state.", "In our tests on oxides, the gap in r²SCAN with a U missed measured ones by 0.5 eV on average, and was about as often too wide as too narrow.", "r²SCAN+U can choose the wrong magnetic order, or give one to a crystal that really has none."], "caution": "Some of these results are doubtful; see the notes after them.", "values": {"filled_shells": {"Co 3d": {"electrons_per_atom": 7.2, "centre_eV": -2.34, "lower_mark_eV": -5.1, "upper_mark_eV": -0.2}, "As 4s": {"electrons_per_atom": 0.5, "centre_eV": -9.51, "lower_mark_eV": -10.7, "upper_mark_eV": -6.7}, "As 4p": {"electrons_per_atom": 1.2, "centre_eV": -5.62, "lower_mark_eV": -7.8, "upper_mark_eV": -3.1}, "O 2p": {"electrons_per_atom": 5.1, "centre_eV": -3.28, "lower_mark_eV": -6.9, "upper_mark_eV": -1.2}}, "shares_within_0.3_eV_of_the_valence_band_top_percent": {"Co 3d": 68, "O 2p": 30, "As 4p": 1, "the rest": 1}, "shares_within_0.3_eV_of_the_conduction_band_bottom_percent": {"As 4s": 23, "O 2p": 16, "Co 3d": 9, "As 4p": 1, "the rest": 50}, "shares_of_the_highest_filled_state_percent": {"Co 3d": 61, "O 2p": 37, "the rest": 1}, "shares_of_the_lowest_empty_state_percent": {"As 4s": 25, "O 2p": 14, "Co 3d": 2, "the rest": 59}}, "structure": {"cell": {"a": 7.207, "b": 8.527, "c": 9.574, "beta": 114.76}, "sites": [["Mg", "4e", 0.2319, 0.0691, 0.1132], ["Co", "4e", 0.3061, 0.0572, 0.6719], ["As", "4e", 0.0457, 0.7361, 0.7318], ["As", "4e", 0.4776, 0.7291, 0.0366], ["O", "4e", 0.0169, 0.592, 0.6059], ["O", "4e", 0.0986, 0.5925, 0.177], ["O", "4e", 0.1471, 0.2446, 0.7139], ["O", "4e", 0.2427, 0.6667, 0.9009], ["O", "4e", 0.364, 0.2414, 0.5508], ["O", "4e", 0.4504, 0.5996, 0.612], ["O", "4e", 0.4765, 0.0797, 0.3394]], "relaxed_in": "r²SCAN+U (U = 2.3 eV on Co)", "starting_structure": "a calculated one from the Alexandria database"}, "ground_state": {"method": "r²SCAN+U", "program": "our DFT code", "energy_above_hull_meV_per_atom": 4, "magnetic_order": "antiferromagnetic"}, "notes_on_the_results": {"notes": ["The rest of the states lies in shells that aren't named, such as most elements' outer s, or in no orbital, as between the atoms. At the conduction-band bottom it is so large that the named shells are a poor description. Most metals' empty p shells aren't projected on, so their neighbours' counts and shares take in part of that weight.", "The remaining notes are on the crystal's structure and ground state.", "The electrons with a U may settle in several states, and this is the lowest that a search found in this cell."]}, "run_times": {"this_property": ["Our DFT code, r²SCAN+U single point with density of states (44 atoms, 36 k-points, 392-point k-mesh for the density of states, spin-polarised): 8.5 min on 16 vCPUs (AMD EPYC)."]}}